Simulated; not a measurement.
{"material": "AlN with Sc on 16.7% of the cation sites, as a (0001) film at -1% biaxial strain", "wanted": "its permittivity, stiffness and piezoelectric constants", "series": ["AlN with n Sc on cation sites, in a cell of 48 formula units, as a film at -1% strain: the number n changes", "AlN with 8 Sc on cation sites, in a cell of 48 formula units, as a film: the strain changes", "AlN with 8 X on cation sites, in a cell of 48 formula units, as a film at -1% strain: the element X changes"], "method": "Plane-wave PAW DFT in our DFT code, at 0 K, in a neutral periodic cell of 48 formula units, Al40Sc8N48, with a smooth cutoff centred at 570 eV (510 in HSE06). Structures were searched with the learned potential PET-MAD, and relaxed on the forces of r²SCAN+rVV10. The cations are in one fixed quasi-random arrangement. The film is a bulk cell with no surfaces, whose plane is held at this strain from the same composition's stress-free wurtzite phase (positive is tensile). Its height is free. Values in r²SCAN, PBEsol and LDA are each relaxed again in that functional, on its own lattice. Gaps are between the last filled and the first empty level on four k-points that include Γ, after a search for lower electronic states, and HSE06's are on the r²SCAN+rVV10 structures. Optical permittivities and Born charges are by perturbation theory, on k-points that our DFT code refines. The ions' harmonic response, the stiffness and the Berry phases are by finite differences on the k-point (¼, ¼, ¼).", "definitions": "Permittivities are relative and at fixed strain, stiffnesses are at fixed field, and piezoelectric constants are the proper ones. All are those of one domain, with no part from moving walls, hopping defects or a change of phase. Axis 3 is c, from a cation to the anion that it bonds along c, and the tensors are averaged about it. d33f = e33/C33 and e31f = e31 − e33·C13/C33 are a clamped film's, kt² = e33²/(e33² + ε₀·ε33·C33), and the sound speed is the longitudinal one at open circuit. Stiffnesses are the slopes of the stress in the strained state, and C13 is that of σ3. The effective polar frequency is that at which one vibration with all the Born charges' strength would give the ions' part of the permittivity. The shifts are means along axis 3, for a field or a strain along it, and linearity is tested only there. Coordinations are Hoppe's effective ones.", "known_errors": ["Mean errors of r²SCAN+rVV10 against measurements at room temperature, with marks that were set beforehand: undoped wurtzites' stiffness, 5% on 15 values (mark 10%); undoped wurtzites' piezoelectric constants, 17% on 6 values (mark 20%); undoped wurtzites' static permittivity, 8% on 5 values (mark 15%); AlScN's stiffness, 5% on 14 values (mark 10%) and 8% on 6 changes with doping (mark 50%); AlScN's piezoelectric constants e, 10% on 11 values (mark 20%) and 22% on 2 changes with doping (mark 50%); AlScN's piezoelectric constants d, 13% on 7 values (mark 30%); d33 in wurtzite alloys other than AlScN, 57% on 4 values (mark 30%), which misses; their gain in d33, 37% on 6 changes with doping (mark 50%); AlN alloys' coupling, 36% on 7 values (mark 30%) and 65% on 2 changes with doping (mark 50%), which misses; AlN alloys' sound speed, 6% on 5 values (mark 7%) and 20% on 3 changes with doping (mark 50%); AlN alloys' static permittivity, 19% on 8 values (mark 20%); wurtzites' optical permittivity, 12% on 11 values (mark 10%) and 37% on 5 changes with doping (mark 50%), which misses.", "For AlN and its alloys alone, the sizes were off by these amounts: static permittivity −35 to +15% (9 values); constants e −13 to +24% (14 values); constants d −22 to +28% (9 values); coupling −4 to +94% (7 values); stiffness −16 to +14% (19 values); optical permittivity −6 to −3% (3 values).", "Most alloys' measured values are films' or resonators', and laboratories differ by up to about half, so that error may not all be the method's. Strained films, GaN's piezoelectric constants and hosts other than AlN, GaN and ZnO weren't checked against measurements.", "Against denser k-meshes, in three alloys, the semilocal permittivities, stiffnesses and e33 moved by 0.2% at most, and the shears' e by under 2%.", "In 8 polar cells VASP, along our DFT code's patterns of shifts, differed on average by 12.6% in the ions' part of ε33, 1.2% in e33 and 0.3% in C33.", "In 12 nitride alloys, the standard deviation between two or three quasi-random arrangements was 0 to 8% in e33, 1 to 12% in d33f and 0 to 5% in ε33."], "phases": {"wurtzite": {"static_permittivity_33": {"r²SCAN+rVV10": 10.51, "r²SCAN": 10.55, "PBEsol": 11.2, "LDA": 10.95}, "static_permittivity_11": {"r²SCAN+rVV10": 8.49, "r²SCAN": 8.51, "PBEsol": 9.02, "LDA": 8.83}, "optical_permittivity_33": {"r²SCAN+rVV10": 4.79, "r²SCAN": 4.78, "PBEsol": 5.23, "LDA": 5.15}, "optical_permittivity_11": {"r²SCAN+rVV10": 4.58, "r²SCAN": 4.56, "PBEsol": 4.97, "LDA": 4.9}, "e33_C_per_m2": {"r²SCAN+rVV10": 1.72, "r²SCAN": 1.66, "PBEsol": 1.79, "LDA": 1.88}, "e31_C_per_m2": {"r²SCAN+rVV10": -0.73, "r²SCAN": -0.7, "PBEsol": -0.75, "LDA": -0.78}, "e15_C_per_m2": {"r²SCAN+rVV10": -0.36, "r²SCAN": -0.34, "PBEsol": -0.38, "LDA": -0.39}, "d33f_pm_per_V": {"r²SCAN+rVV10": 5.48, "r²SCAN": 5.28, "PBEsol": 6.2, "LDA": 6.3}, "e31f_C_per_m2": {"r²SCAN+rVV10": -1.43, "r²SCAN": -1.36, "PBEsol": -1.53, "LDA": -1.62}, "thickness_coupling_kt2_percent": {"r²SCAN+rVV10": 9.2, "r²SCAN": 8.6, "PBEsol": 10.0, "LDA": 10.9}, "C33_GPa": {"r²SCAN+rVV10": 313, "r²SCAN": 314, "PBEsol": 288, "LDA": 298}, "C11_GPa": {"r²SCAN+rVV10": 366, "r²SCAN": 366, "PBEsol": 342, "LDA": 358}, "C12_GPa": {"r²SCAN+rVV10": 158, "r²SCAN": 155, "PBEsol": 153, "LDA": 162}, "C13_GPa": {"r²SCAN+rVV10": 128, "r²SCAN": 125, "PBEsol": 126, "LDA": 134}, "C44_GPa": {"r²SCAN+rVV10": 105, "r²SCAN": 105, "PBEsol": 96, "LDA": 99}, "sound_speed_along_c_km_per_s": {"r²SCAN+rVV10": 10.11, "r²SCAN": 10.11, "PBEsol": 9.76, "LDA": 9.86}, "gap_eV": {"r²SCAN+rVV10": 4.42, "r²SCAN": 4.44, "PBEsol": 3.93, "LDA": 3.91, "HSE06": 5.35}, "lattice_constants_A": {"r²SCAN+rVV10": [3.148, 5.04], "r²SCAN": [3.152, 5.048], "PBEsol": [3.155, 5.043], "LDA": [3.131, 4.999]}, "what_explains_them_in_r²SCAN+rVV10": {"c_over_a": 1.601, "mean_u": 0.3832, "least_and_most_buckling_of_a_column_A": [0.38, 0.65], "volume_per_cation_site_A3": 21.63, "density_g_per_cm3": 3.377, "by_element": {"Al": {"coordination": 4.0, "bond_A": 1.89, "bader_charge_e": 2.5, "born_charge_11_33_e": [2.58, 2.7], "shift_against_N_pm_per_MV_per_cm": 0.22, "shift_against_N_pm_per_percent_of_strain": 0.84}, "Sc": {"coordination": 4.0, "bond_A": 2.054, "bader_charge_e": 1.88, "born_charge_11_33_e": [2.98, 3.2], "shift_against_N_pm_per_MV_per_cm": 0.35, "shift_against_N_pm_per_percent_of_strain": 2.3}, "N": {"coordination": 3.9, "bond_A": 1.907, "bader_charge_e": -2.39, "born_charge_11_33_e": [-2.64, -2.79]}}, "mean_stress_in_the_plane_GPa": -4.1, "effective_polar_frequency_11_33_per_cm": [656, 571], "ions'_part_of_the_permittivity_33": {"linear": 5.72, "between fields of ±1 MV/cm": 5.71}, "with_the_ions_clamped": {"e33_C_per_m2": -0.55, "C33_GPa": 432}, "ions'_part_of_e33_C_per_m2": {"linear": 2.27, "between strains of ±0.5%": 2.27}}}}, "changes": {"from": "AlN with Sc on 16.7% of the cation sites, as a (0001) film at 0% biaxial strain", "the wurtzite phase's static permittivity along c": {"r²SCAN+rVV10": -0.41, "r²SCAN": -0.39, "PBEsol": -0.46, "LDA": -0.47, "methods_agree_on_the_sign": "yes"}, "the wurtzite phase's e33, in C/m²": {"r²SCAN+rVV10": -0.27, "r²SCAN": -0.27, "PBEsol": -0.29, "LDA": -0.3, "methods_agree_on_the_sign": "yes"}, "the wurtzite phase's d33 with its plane clamped, in pm/V": {"r²SCAN+rVV10": -1.49, "r²SCAN": -1.44, "PBEsol": -1.8, "LDA": -1.82, "methods_agree_on_the_sign": "yes"}, "the wurtzite phase's thickness coupling kt², in %": {"r²SCAN+rVV10": -3.3, "r²SCAN": -3.2, "PBEsol": -3.9, "LDA": -4.0, "methods_agree_on_the_sign": "yes"}, "the wurtzite phase's C33, in GPa": {"r²SCAN+rVV10": 28, "r²SCAN": 27, "PBEsol": 28, "LDA": 29, "methods_agree_on_the_sign": "yes"}}, "r²SCAN+rVV10_structure_of_the_wurtzite_phase": {"cell_A": [[9.445, 0.0, 0.0], [0.0, 10.906, 0.0], [0.0, 0.0, 10.079]], "fractional_positions": {"Al": "0.0017 0.0006 0.0005; 0.1644 0.2480 0.9995; 0.9991 0.1636 0.2501; 0.1621 0.4108 0.2488; 0.9955 0.0004 0.5009; 0.1605 0.2500 0.5002; 0.9984 0.1665 0.7502; 0.1622 0.4121 0.7525; 0.0047 0.5022 0.9975; 0.1611 0.7532 0.0018; 0.0023 0.6709 0.2506; 0.1606 0.9212 0.2485; 0.9965 0.4997 0.5046; 0.1586 0.7543 0.5006; 0.9976 0.6672 0.7500; 0.1609 0.9202 0.7531; 0.3300 0.9997 0.0018; 0.4995 0.2504 0.0033; 0.3306 0.1706 0.2475; 0.5039 0.4067 0.2510; 0.5039 0.2459 0.4975; 0.3307 0.1626 0.7524; 0.3309 0.4936 0.0090; 0.4991 0.7515 0.9986; 0.5025 0.9230 0.2523; 0.5066 0.7531 0.5049; 0.4999 0.9190 0.7501; 0.8343 0.2506 0.9973; 0.6689 0.1628 0.2534; 0.6724 0.9987 0.5024; 0.8338 0.2495 0.5036; 0.6684 0.1656 0.7473; 0.8376 0.4175 0.7527; 0.6654 0.4997 0.9978; 0.8402 0.7497 0.9983; 0.8376 0.9187 0.2528; 0.6734 0.5002 0.5064; 0.8350 0.7497 0.5039; 0.6732 0.6706 0.7518; 0.8384 0.9156 0.7484", "Sc": "0.3314 0.0013 0.4938; 0.5016 0.4101 0.7475; 0.3303 0.6706 0.2396; 0.3305 0.4968 0.4866; 0.3294 0.6697 0.7504; 0.6684 0.0005 0.9949; 0.8376 0.4145 0.2464; 0.6685 0.6704 0.2469", "N": "0.9987 0.0028 0.1888; 0.1617 0.2472 0.1878; 0.9970 0.1647 0.4407; 0.1461 0.4095 0.4350; 0.9987 0.0035 0.6895; 0.1648 0.2471 0.6912; 0.9992 0.1659 0.9388; 0.1666 0.4134 0.9418; 0.0148 0.5098 0.1840; 0.1535 0.7617 0.1869; 0.9981 0.6642 0.4410; 0.1502 0.9144 0.4348; 0.0016 0.5003 0.6942; 0.1509 0.7595 0.6882; 0.0023 0.6655 0.9375; 0.1657 0.9181 0.9423; 0.3316 0.0029 0.1963; 0.5028 0.2427 0.1918; 0.3307 0.1828 0.4344; 0.5190 0.4095 0.4416; 0.3295 0.9974 0.6994; 0.4983 0.2313 0.6837; 0.3329 0.1667 0.9432; 0.4969 0.4164 0.9520; 0.3339 0.4821 0.2012; 0.5012 0.7674 0.1822; 0.3330 0.6832 0.4507; 0.5146 0.9138 0.4397; 0.3207 0.4930 0.6896; 0.5132 0.7563 0.6921; 0.3299 0.6627 0.9635; 0.4867 0.9124 0.9362; 0.6701 0.9997 0.2003; 0.8333 0.2363 0.1850; 0.6707 0.1639 0.4430; 0.8341 0.4154 0.4525; 0.6706 0.9990 0.6956; 0.8337 0.2512 0.6927; 0.6656 0.1809 0.9337; 0.8365 0.4185 0.9448; 0.6561 0.4940 0.1830; 0.8468 0.7579 0.1857; 0.6690 0.6652 0.4528; 0.8345 0.9144 0.4431; 0.6796 0.5066 0.6945; 0.8361 0.7514 0.6918; 0.6685 0.6684 0.9440; 0.8478 0.9108 0.9349"}}, "run_times": ["one phase's search with PET-MAD, and its r²SCAN+rVV10 relaxations in our DFT code (96 atoms): 142 s on 4 vCPUs (AMD EPYC).", "one phase's search with PET-MAD, and its r²SCAN+rVV10 relaxations in our DFT code (96 atoms): 111 s on 8 vCPUs (AMD EPYC).", "one phase's r²SCAN+rVV10 relaxations in our DFT code as a clamped film, with starts and steps from PET-MAD (96 atoms): 187 s on 4 vCPUs (AMD EPYC).", "r²SCAN+rVV10 relaxations and responses to fields and strains, for 1 phase, in our DFT code (96 atoms): 670 s on 8 vCPUs (AMD EPYC).", "the phases relaxed again in r²SCAN, in our DFT code, with steps from PET-MAD (96 atoms): 59 s on 4 vCPUs (AMD EPYC).", "r²SCAN relaxations and responses to fields and strains, for 1 phase, in our DFT code (96 atoms): 462 s on 8 vCPUs (AMD EPYC).", "the phases relaxed again in PBEsol, in our DFT code, with steps from PET-MAD (96 atoms): 54 s on 4 vCPUs (AMD EPYC).", "PBEsol relaxations and responses to fields and strains, for 1 phase, in our DFT code (96 atoms): 312 s on 8 vCPUs (AMD EPYC).", "the phases relaxed again in LDA, in our DFT code, with steps from PET-MAD (96 atoms): 58 s on 4 vCPUs (AMD EPYC).", "LDA relaxations and responses to fields and strains, for 1 phase, in our DFT code (96 atoms): 241 s on 8 vCPUs (AMD EPYC).", "HSE06 single points in our DFT code, with a search for lower electronic states (96 atoms): 13 s on one H200."]}